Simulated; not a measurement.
{"formula": "RhTe6Br3", "space_group": "R-3c", "property": "lattice thermal conductivity", "of": {"temperature_K": 300}, "method": {"name": "the phonons' Boltzmann equation with three-phonon, four-phonon and isotope scattering, and wave-like tunnelling between branches, on forces from r²SCAN+rVV10", "program": "The DFT code, phono3py 4.13 and FourPhonon 1.3, with our own scripts for the force constants", "known_error": "In our test of r²SCAN+rVV10 near 300 K on 14 crystals of layers or chains, and none of molecules, it was typically a factor of 1.4 from the measured value, and mostly too high."}, "notes": ["The crystal is taken as perfectly ordered, and any mixing of its elements on one kind of site, as in a solid solution, would usually lower the conductivity, and greatly if their masses differ widely.", "The conductivity is a mean over directions, for the perfect lattice as it is at 0 K, whether or not that survives to this temperature.", "The force constants were fitted to the forces in 70 randomly displaced supercells, with Born charges found by perturbation theory with r²SCAN.", "Across weak bonds the value is the least sure: in three layered crystals, other random supercells moved it by 11 to 24%, and the ratio of the best direction to the worst by up to 37%.", "The strongest bonds set the cubic forces' share, which says little of a loosely held atom.", "The carriers' medians are weighted by the heat that each mode carries, and that of the free path needn't be the product of the other two. These medians follow whichever modes still carry the heat, so more scattering can raise them.", "The carriers' speed along a direction is only its part that way, and the figures that name no direction are of the mean.", "Branches are counted from the lowest at each wavevector.", "The phonons' mesh has 525 wavevectors, and a listed mode's share of the heat is that of all its equivalent wavevectors together. The modes nearest Γ also stand for the longer waves that the mesh misses, so their shares, and those of the lowest frequencies, depend on the mesh.", "Tunnelling between branches is in the conductivity, and is left out of the shares of the heat and of the medians.", "Wavevectors q are in the reciprocal axes of the conventional cell. After ≡ comes the shortest equivalent one.", "The values leave out spin–orbit coupling.", "The remaining notes are on the crystal's structure and ground state.", "In our tests on compounds of Rh, Ir, Pd, Pt or Au with oxygen or a halogen, the gap in r²SCAN+rVV10 was typically 30 to 50% narrower than HSE06's, which may itself be too wide.", "With spin–orbit coupling a gap in r²SCAN+rVV10 is usually too narrow, so it needn't be nearer the real one than the gap without."], "caution": "The crystal's structure or ground state is in some doubt; see the notes after the results.", "values": {"conductivity_W_per_m_K": 1.0, "conductivity_by_axis_W_per_m_K": {"a": 0.51, "b": 0.51, "c": 2.1}, "isotopically_pure_conductivity_W_per_m_K": 1.0, "conductivity_in_100_nm_grains_W_per_m_K": 0.83, "conductivity_by_axis_within_one_100_nm_grain_W_per_m_K": {"a": 0.38, "b": 0.38, "c": 1.7}, "frequency_below_which_heat_is_carried_in_100_nm_grains_cm-1": {"50%": 41, "90%": 111}, "percent_of_heat_by_the_lowest_three_branches_in_100_nm_grains": 44, "lattice_thermal_diffusivity_mm2_per_s": 0.8, "isochoric_heat_capacity_MJ_per_m3_K": 1.3, "heat_carriers": {"median_free_path_nm": 14, "median_speed_km_per_s": 1.4, "median_lifetime_ps": 9.5, "percent_of_heat_capacity_that_carries_half_the_heat": 1.8}, "heat_carriers_along_the_best_direction": {"median_speed_km_per_s": 1.3, "median_lifetime_ps": 7.0, "percent_of_heat_capacity_that_carries_half_the_heat": 2.0}, "heat_carriers_along_the_worst_direction": {"median_speed_km_per_s": 0.94, "median_lifetime_ps": 20, "percent_of_heat_capacity_that_carries_half_the_heat": 0.27}, "frequency_below_which_heat_is_carried_cm-1": {"50%": 25, "90%": 96}, "percent_of_heat_by_frequency_cm-1": {"0 to 20": 40, "20 to 40": 19, "40 to 60": 18, "60 to 80": 11, "80 to 100": 3, "100 to 120": 2, "120 to 140": 1, "140 to 160": 5, "over 160": 2}, "percent_of_heat_by_branch": {"1": 22, "2": 17, "3": 15, "4": 2, "5": 1, "6": 1, "7 to 60": 42}, "modes_that_carry_the_most_heat": [{"branch": 3, "at": "q = (0, 0, 1/7)", "equivalent_wavevectors": 2, "frequency_cm-1": 15, "speed_km_per_s": 3.1, "lifetime_ps": 77, "percent_of_heat": 3.7}, {"branch": 3, "at": "q = (1/5, 0, 0)", "equivalent_wavevectors": 6, "frequency_cm-1": 13, "speed_km_per_s": 2.4, "lifetime_ps": 35, "percent_of_heat": 3.1}, {"branch": 3, "at": "q = (0, 1/5, 1/7)", "equivalent_wavevectors": 6, "frequency_cm-1": 17, "speed_km_per_s": 2.7, "lifetime_ps": 32, "percent_of_heat": 3.0}, {"branch": 2, "at": "q = (1/5, 0, 0)", "equivalent_wavevectors": 6, "frequency_cm-1": 8, "speed_km_per_s": 1.6, "lifetime_ps": 66, "percent_of_heat": 2.5}, {"branch": 1, "at": "q = (1/5, 0, 0)", "equivalent_wavevectors": 6, "frequency_cm-1": 6, "speed_km_per_s": 1.2, "lifetime_ps": 100, "percent_of_heat": 2.3}, {"branch": 1, "at": "q = (0, 1/5, 1/7)", "equivalent_wavevectors": 6, "frequency_cm-1": 11, "speed_km_per_s": 1.8, "lifetime_ps": 45, "percent_of_heat": 1.9}, {"branch": 2, "at": "q = (1/5, 0, 1/7)", "equivalent_wavevectors": 6, "frequency_cm-1": 12, "speed_km_per_s": 1.7, "lifetime_ps": 49, "percent_of_heat": 1.8}, {"branch": 3, "at": "q = (1/5, 0, 1/7)", "equivalent_wavevectors": 6, "frequency_cm-1": 19, "speed_km_per_s": 2.4, "lifetime_ps": 23, "percent_of_heat": 1.7}], "heat_capacity_weighted_anharmonic_linewidth_percent_of_frequency": 2.3, "cubic_forces_at_classical_thermal_displacements_percent_of_harmonic": 18, "four_phonon_percent_of_heat_carrying_phonons_scattering": 14, "tunnelling_percent_of_conductivity": 9}, "structure": {"cell": {"a": 14.77, "c": 9.807}, "sites": [["Rh", "6a", 0, 0, 0.25], ["Te", "36f", 0.0742, 0.1718, 0.0942], ["Br", "18e", 0.7304, 0, 0.25]], "relaxed_in": "r²SCAN+rVV10", "starting_structure": "a calculated one from the Materials Project"}, "ground_state": {"method": "r²SCAN+rVV10", "program": "dft", "energy_above_hull_meV_per_atom": 0, "magnetic_order": "none"}, "notes_on_the_results": {"notes": ["The conductivity would be 24% higher without four-phonon scattering, and unchanged in the relaxation-time approximation.", "Our own correction for the longest sound waves, which phono3py's mesh samples poorly, gives 9% of the conductivity.", "The grains' walls are taken to scatter every phonon. The conductivity in grains includes 0.10 W/(m K) of tunnelling, which was calculated again with the walls' scattering added to the modes' widths. The values by axis within one grain include tunnelling.", "Tunnelling isn't calculated again for the mean values without four-phonon scattering and with one isotope of each element, but is held at 0.10 W/(m K).", "By the fitted force constants, the lowest optical mode at Γ is 22 cm⁻¹, moving the atoms mostly perpendicular to c, with 52% of its kinetic energy on Br and 48% on Te; and the lowest mode of the waves that double the cell, at q = (0, 1/2, 1) ≡ (1/2, 1/2, 0), is 13 cm⁻¹, with 75% of its kinetic energy on Te, 15% on Br and 10% on Rh. Under 40 cm⁻¹ the fit can be off by tens of cm⁻¹, and can hide a weak instability. A mode can be low because its atoms are heavy, so these shares needn't show which atom is held most loosely.", "A separate calculation of its harmonic spectrum, by frozen waves, found no imaginary mode at its own wavevectors.", "The remaining notes are on the crystal's structure and ground state.", "The ground state's band edges weren't searched for again with spin–orbit coupling, so its gap with that may be too wide."]}, "run_times": {"this_property": ["Drawing of randomly displaced supercells: 2 s on 4 vCPUs (AMD EPYC).", "r²SCAN+rVV10 single point, 74 runs: from 12 s (60 atoms, 4 k-points) to 74 s (100 atoms, 12 k-points) on 16 vCPUs (AMD EPYC), summing to 31 min.", "r²SCAN DFPT permittivity and Born charges with their ground state (20 atoms, 3×3×3 k-mesh, 4×4×4 k-mesh for the density and further k-points of its own for the field's response): 2.1 min on 16 vCPUs (AMD EPYC).", "phono3py and FourPhonon, phonon Boltzmann transport with three-phonon scattering and randomly sampled four-phonon processes, after a fit of force constants to given forces (20 atoms, 525 three-phonon q-points): 4.2 min on 16 vCPUs (AMD EPYC).", "Together these used 9.9 vCPU-hours."]}}